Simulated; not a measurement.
{"formula": "Rh2CoSb", "space_group": "I4/mmm", "property": "optical response and colour of a metal", "method": {"name": "r²SCAN", "program": "dft", "known_error": "In our tests on 21 metals, its reflectance near 633 nm missed the measured one by 4 percentage points in the median, but by 19 to 28 in copper, TiN and AuAl₂, and in an earlier test by 38 in VN."}, "notes": ["The spectrum is that of independent particles, without local fields or spin–orbit coupling. The free electrons' damping isn't calculated, but taken as 0.1 eV. The transitions between bands are smeared by 0.1 eV, and their lifetimes, which would smooth peaks and dips, are left out.", "A reflectance is a flat surface's at normal incidence, and the colour is that of its mirror reflection in daylight. They and ε are means over polarisations. The film is free-standing and has that mean ε, and the sunlight is AM1.5G. The sphere is far smaller than the wavelength, and a value for a range is a mean over photon energy.", "These are the figures of the magnetic order that is given, and can change much with that order. The plasma energy and colour can be far off if the moments are false.", "The lowest plasmon is taken as the first energy at which ε₁ rises through zero with an ε₂ under 2, or under 5 if that zero is sharp. The strongest peak of energy loss can lie far higher. Over 8 eV ε₁ often grazes zero, so the plasmon can be many eV wide, and another zero could have counted. Its energy hasn't been tested against measurement.", "The remaining notes are on the crystal's structure and ground state.", "r²SCAN puts the magnetic metals Cr, Fe and Co too low in energy beside many of their compounds, so one that has been made can seem unstable, most of all where that element is among its competing phases.", "r²SCAN can give a metal moments that are too large, or that the real one lacks, and can choose the wrong order."], "values": {"unscreened_plasma_energy_of_free_electrons_eV": 5.26, "least_unscreened_plasma_energy_over_polarisations_eV": 4.37, "polarisation_of_plasmon_and_onset": "along c", "lowest_plasmon_eV": 22.27, "interband_onset_eV": null, "reflectance_percent": {"450 nm": 55, "550 nm": 56, "633 nm": 53, "650 nm": 53}, "permittivity_at_633_nm": {"ε1": 6.6, "ε2": 24}, "interband_ε2": {"0.5 eV": 15, "0.75 eV": 14, "1 eV": 16, "1.25 eV": 17, "1.5 eV": 21, "2 eV": 24, "3 eV": 18, "5 eV": 7.4}, "colour_CIELAB": {"L*": 79, "a*": -2, "b*": 0, "C*": 2}, "sunlight_absorbed_by_an_opaque_piece_percent": 43, "daylight_through_a_10_nm_film_percent": 17, "width_of_hyperbolic_range_eV": 0.0, "absorption_of_a_small_sphere_in_water_um2_per_um3": {"400 to 700 nm": 12, "700 to 1350 nm": 4.9}, "mean_interband_ε2_from_800_to_2500_nm": 16}, "structure": {"cell": {"a": 4.026, "c": 7.189}, "sites": [["Rh", "4d", 0, 0.5, 0.25], ["Co", "2a", 0, 0, 0], ["Sb", "2b", 0, 0, 0.5]], "relaxed_in": "r²SCAN", "starting_structure": "a calculated one from the Materials Cloud three-dimensional crystals database, as copied in the data set Massive Atomic Diversity"}, "ground_state": {"method": "r²SCAN", "program": "dft", "energy_above_hull_meV_per_atom": 46, "magnetic_order": "ferromagnetic"}, "notes_on_the_results": {"notes": ["The free electrons' plasma energy is 5.26 eV (4.4 across c and 6.7 along c). The plasmon is given for light polarised along c, where the crystal conducts best. That polarisation's ε₁ first rises through zero at 1.61 eV, but with an ε₂ of 17 that is too damped to count as a plasmon. The lowest zero that is sharp, or has little loss, is the plasmon at 22.27 eV.", "Up to 8 eV, the mean ε₂ of the transitions between bands has a local peak of 26 at 2.2 eV. For light polarised along c, the ε₂ of the transitions between bands is already over 1 at 0.3 eV, the lowest energy that is looked at, so no onset is given. A clear window, in which it stays under 1 just above the plasmon, is looked for only where the plasmon lies under 5 eV.", "At 633 nm, depending on the polarisation, it reflects 55% across c and 48% along c, a contrast of 7 points.", "The absorption of a small sphere of it in water has no strong, clear peak between 0.5 and 5 eV, but rises to 48 μm² per μm³ by 5 eV. The sphere's plasmon needs ε₁ near −3.5 and a small ε₂.", "From 4.27 eV to 7.44 eV, ε₁ is negative for one polarisation and positive for another, and that is the widest of several such stretches. But to count as hyperbolic it has to be larger in size than ε₂ in both, and no such range is 0.05 eV wide. Within that stretch it comes nearest at 5.32 eV, where ε is 2.1 + 8.3i across c and −2.0 + 7.7i along c."]}, "run_times": {"this_property": ["r²SCAN single point with independent-particle optics (4 atoms, 3,888 k-points, 34 empty bands, spin-polarised): 17 min on 4 vCPUs (AMD EPYC)."]}}